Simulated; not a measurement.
{"fragment": "C", "formula": "C", "covered_by": "N*, 6 in the cell, or 5.9 a nm²", "face": "Ru(0001)", "about": "Part of a network of reactions for the thermal atomic layer deposition of Ru on itself. The slab was cut from the crystal at rev-vdW-DF2's lattice (a = 2.711, c = 4.276 Å), and is 6.4 Å thick, with its lowest 50% of atoms held. In rev-vdW-DF2's tests of this slab with Cl, CO and an adatom, a finer k-mesh than the energies' moved an energy of adsorption by up to 0.01 eV (0.5%), a wider cell (where the site was the same) by 0.01 eV (0.6%), and more held layers by 0.07 eV (3.3%), where the percentages are of those energies' mean size.", "method": "Plane-wave PAW DFT in our DFT code. rev-vdW-DF2 made the structures and vibrations, from starts that learned potentials proposed, and r²SCAN+rVV10, optB88-vdW and RPBE are single points on those structures. optB88-vdW is close kin to rev-vdW-DF2, so their agreement shows little. RPBE has no dispersion, so it binds large fragments too weakly, to the slab and to each other. A star marks what is adsorbed. Energies are electronic, with no zero-point energy unless they say so. PET-MAD ran with D3 dispersion. The slab is Ru64, with its lowest 32 atoms held, in a cell of 1.02 nm² by 20 Å, with a dipole correction. Its k-mesh is 2×2 shifted for structures and 3×3 shifted for energies, which are extrapolated from a Gaussian smearing of 0.2 eV. Each energy had a search for lower electronic states. rev-vdW-DF2's also tested for a magnet, and the other methods have spin only where it found one. In a bond or a structure the slab's atoms are marked (s) and the layer's (l), and z is from the slab's highest atom under the layer alone. Atoms count as bonded within 1.22 times the sum of their covalent radii plus 0.1 Å, and hollows of different stacking aren't told apart. Wavenumbers are with the slab held still, so by the reduced mass the stretch of a bond to one of its atoms is too low, by up to about half where that atom is much the lighter. The layer is held still too, so the stretch of a heavy atom's bond to one of its light atoms can be several times too low. The layer's copies are spectators, and whatever the equation names is added to them. Every structure has that same count, which stay whole on the slab but are arranged anew, and its energy is taken against the layer alone, as its own search arranged it, which needn't be the lowest way. What is added can squeeze the spectators into the rest of a small cell, which can cost more than on a wide face at this coverage. Only a metal atom that is added, bare or in a complex, may bond to spectators, and not if one of its ligands is their like. Any other bond to one counts as another species, and so as another step. Whether such a layer would form, or last at a process's temperature, isn't tested here.", "the_layer_alone_in_rev-vdW-DF2": {"copies_by_their_bonds": {"N to 3 Ru": 6}}, "known_errors": ["Against 9 binding energies of H, O and small molecules on Ru, Rh and Ir, derived from measurements, the mean absolute error was 0.33 eV (29% of the mean size) in rev-vdW-DF2, 0.49 (43%) in r²SCAN+rVV10, 0.33 (29%) in optB88-vdW and 0.29 (25%) in RPBE. In rev-vdW-DF2, all of them were too strong. RPBE's error is mostly that of NH₃ and two alkanes, which it binds too weakly or not at all. In rev-vdW-DF2, 7 differences between them of over 0.2 eV (0.61 on average) were 25% off, and 100% had the right sign. So rev-vdW-DF2 missed our pass mark (0.2 eV and 25%, with differences under 50% off and 85% right in sign). Trends between faces are barely tested. No measured case had a halogen, a precursor or a large ligand, or was on Mo or a compound.", "That check is of clean faces. Among spectators only two values were checked, water's binding among O on Ru and CO's barrier to burning among O on Rh (with 0.44 of a layer, against the measured 0.5), and the mean absolute error was 0.18 eV (20% of the mean size) in rev-vdW-DF2, 0.33 (37%) in r²SCAN+rVV10, 0.18 (21%) in optB88-vdW and 0.27 (30%) in RPBE. These are too few for a pass.", "A lower arrangement may exist. A fragment that is no step's reactant has seldom had such a start.", "Of 161 random states and tops on covered faces, a search twice as long from another seed found one lower by over 0.1 eV for 29 (18%), by 1.12 eV at most, and only a higher one for 25. It found one for 1 of the 2 that had none.", "In 14 random cases with no spin in the narrower cells, VASP's r²SCAN+rVV10 gave the saddles' heights over their two ends within 0.008 eV of this program's on average (1.0% of their mean size), and 0.04 eV at worst."], "search": "The learned potential PET-MAD relaxed 56 starts, and then 32 changes to the lowest. Another learned potential relaxed the lowest again. DFT relaxed 4 of the proposed structures.", "reaction": "CH4(g) → C* + 2 H2(g)", "its_energy_eV": {"covered": {"rev-vdW-DF2": 2.16, "r²SCAN+rVV10": 2.3, "optB88-vdW": 2.22, "RPBE": 2.51, "range": "0.35 eV, 15% of their mean size (0.14 eV without RPBE)", "signs": "agree"}, "clean": {"rev-vdW-DF2": 1.1, "r²SCAN+rVV10": 1.13, "optB88-vdW": 1.15, "RPBE": 1.46}}, "rise_from_the_clean_face_eV": {"rev-vdW-DF2": 1.06, "r²SCAN+rVV10": 1.16, "optB88-vdW": 1.07, "RPBE": 1.05, "range": "0.11 eV, 10% of their mean size (0.10 eV without RPBE)", "signs": "agree"}, "in_rev-vdW-DF2": {"bonded": "C to 3 Ru", "bonded_on_the_clean_face": "C to 3 Ru", "bonds_to_the_slab_Å": {"C1–Ru(s)": [1.89, 1.9, 2.01]}, "bader_charge_e": -0.54, "work_function_eV": {"the_layer_alone": 5.84, "with_it": 5.95}, "wavenumbers_cm-1": "408 513 628", "to_the_nearest_spectators_Å": ["C1–N(l) 3.04", "C1–N(l) 3.05", "C1–N(l) 4.50"], "structure_Å": "C1 0.00 0.00 1.03; Ru(s) -1.38 -0.64 -0.10; Ru(s) -0.01 1.77 0.07; Ru(s) 1.38 -0.64 -0.10; N(l) 1.51 2.64 1.04; N(l) -1.52 2.64 1.05; N(l) 0.00 -4.50 0.97"}, "run_times": ["a search for a fragment's layers with the learned potential PET-MAD (84 atoms): 798 s on 16 vCPUs (AMD EPYC).", "anneals by molecular dynamics, and relaxations with a learned potential, and not DFT (70 atoms): 89 s on one shared H100.", "relaxations with a learned potential, and not DFT, 2 runs (70 to 71 atoms): 1 s each on one shared H100.", "rev-vdW-DF2 relaxation of a slab in our DFT code, 8 runs (70 to 71 atoms): 25 to 129 s each on 16 vCPUs (AMD EPYC, Intel Xeon).", "rev-vdW-DF2 single point on a slab in our DFT code, with a search for lower electronic states, 4 runs (70 to 71 atoms): 21 to 325 s each on 16 vCPUs (AMD EPYC, Intel Xeon).", "a search for a fragment's poses with the learned potential PET-MAD (65 atoms): 33 s on 16 vCPUs (AMD EPYC).", "a search for a fragment's poses among spectators with the learned potential PET-MAD (71 atoms): 82 s on 16 vCPUs (AMD EPYC).", "r²SCAN+rVV10 single point on a slab in our DFT code, with a search for lower electronic states, 2 runs (70 to 71 atoms): 135 to 227 s each on 16 vCPUs (AMD EPYC, Intel Xeon).", "optB88-vdW single point on a slab in our DFT code, with a search for lower electronic states, 2 runs (70 to 71 atoms): 45 to 85 s each on 16 vCPUs (AMD EPYC, Intel Xeon).", "RPBE single point on a slab in our DFT code, with a search for lower electronic states, 2 runs (70 to 71 atoms): 106 to 109 s each on 16 vCPUs (Intel Xeon).", "rev-vdW-DF2 force constants of an adsorbate by finite differences in our DFT code (71 atoms): 60 s on 16 vCPUs (AMD EPYC)."]}